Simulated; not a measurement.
{"formula": "Na2Sn(OH)6", "space_group": "R-3", "property": "relaxed structure and formation energy", "method": {"name": "r²SCAN+rVV10", "program": "dft", "known_error": "On layered crystals in our tests, it missed measured formation enthalpies by 0.08 eV per atom and volumes by 1.9% on average. Its competing phases and elements may have used any of our builds. Put on one zero, their energies agreed within 0.13 meV per atom in nine of ten, but about one magnetic run in fifty ended in another state."}, "notes": ["The values with spin–orbit coupling rest on a further run, with no atom moved. All the others leave it out.", "The hull is built from a list of measured and predicted phases of these elements, in the same method. Most of those were relaxed by a learned potential and then loosely by DFT, which in a few left the potential's cell as it was.", "The formation energy leaves out zero-point energy, which matters with so much hydrogen.", "The formation energy is relative to bcc Na, grey Sn, O₂ molecules and H₂ molecules.", "A real form can lie above another if it is made at high pressure or temperature. DFT can also misrank two forms, as r²SCAN puts rutile above anatase, and hcp Co above bcc.", "The gap in r²SCAN+rVV10 is typically 20 to 30% too narrow, by our tests."], "caution": "Some of these results are doubtful; see the notes after them.", "structure": {"cell": {"a": 5.875, "c": 13.922}, "sites": [["Na", "6c", 0, 0, 0.333], ["Sn", "3a", 0, 0, 0], ["O", "18f", 0.0017, 0.296, 0.0813], ["H", "18f", 0.039, 0.2787, 0.1476]], "relaxed_in": "r²SCAN+rVV10", "before_relaxation": {"source": "a measured one from the Crystallography Open Database", "space_group": "R-3", "cell": {"a": 5.951, "c": 14.191}, "sites": [["Na", "6c", 0, 0, 0.3322], ["Sn", "3a", 0, 0, 0], ["O", "18f", 0.0032, 0.2919, 0.0805], ["H", "18f", 0.02, 0.29, 0.129]]}}, "values": {"formation_energy_eV_per_atom": -1.458, "energy_above_hull_meV_per_atom": 8, "cohesive_energy_eV_per_atom": 3.91, "band_gap_eV": 4.19, "gap_is_direct": false, "least_direct_gap_eV": 4.38, "density_g_per_cm3": 3.19, "volume_Å3_per_atom": 9.25, "magnetic_order": "none", "formation_energy_with_spin_orbit_eV_per_atom": -1.456, "band_gap_with_spin_orbit_eV": 4.19, "least_direct_gap_with_spin_orbit_eV": 4.38, "dimensions_of_bonding": 2, "is_polar": false, "nearest_neighbours_Å": {"O–H": 0.97, "Sn–O": 2.07, "Na–O": 2.36}, "neighbours": {"Na": "6 O (3 at 2.36 and 3 at 2.37 Å) [NaO₆ octahedron, angles 74 to 99°]", "Sn": "6 O at 2.07 Å [SnO₆ octahedron]", "O": "1 H at 0.97 Å, 1 Sn at 2.07 Å and 2 Na at 2.36 and 2.37 Å", "H": "1 O at 0.97 Å, facing 1 O at 2.33 Å (O–H···O 143°)"}, "shortest_distances_of_other_pairs_Å": {"Na–Na": 3.39, "Na–Sn": 3.39}, "lowest_mixture_of_other_formulas": [{"formula": "Na2(OH)2·7H2O", "space_group": "P2_1/c", "share_of_atoms": 0.675, "formation_energy_eV_per_atom": -1.181, "structure_is_from": "the Materials Project"}, {"formula": "Na2SnO3", "space_group": "C2/m", "share_of_atoms": 0.25, "formation_energy_eV_per_atom": -1.981, "structure_is_from": "the Materials Project"}, {"formula": "SnO2", "space_group": "P4_2/mnm", "share_of_atoms": 0.075, "formation_energy_eV_per_atom": -1.953, "structure_is_from": "the Materials Project"}], "energy_above_that_mixture_meV_per_atom": -19}, "measured": ["Measured at an unlisted temperature: a = 5.951 Å and c = 14.191 Å (Jacobs and Stahl, Zeitschrift für anorganische und allgemeine Chemie 626, 1863, 2000; COD 1526467). The relaxed volume is 4.4% smaller. In the measured cell, the relaxed fractional coordinates put every atom but H within 0.04 Å of its measured place, and every H within 0.31 Å. A measured place of H is often rough, above all where it was found with X-rays, which hardly see H and put it too near the atom that it is bonded to.", "Measured: density 3.03 g/cm³ (given as specific gravity).", "Measured: density 3 g/cm³ (hexagonal, single crystal)."], "notes_on_the_results": {"notes": ["DFT reaches this structure both by itself and after a learned potential has taken the relaxation's first steps. Its relaxation looked for no distortion of lower symmetry, except any that an order of spins or orbitals brings. A separate calculation of its harmonic phonons, in the same method, gave an imaginary mode. That may mean that the crystal would distort at 0 K. These values are for the structure as given.", "Through its 6 O, Na shares edges with 3 Na and 3 Sn. Through its 6 O, Sn shares edges with 6 Na.", "The strongest bonds, judged by their lengths, form layers, and the shortest contact between those is H–H at 2.13 Å. Between atoms other than H it is O–O at 2.98 Å.", "The crystal lies 8 meV per atom above another structure of this formula, one from OQMD in space group P-3. That structure has a formation energy of −1.466 eV per atom and 9.1 Å³ per atom, and is listed with 15 atoms in its primitive cell. On its own mesh of k-points, that structure's gap is 4.5 eV in r²SCAN+rVV10.", "No moments survive from a start with parallel spins.", "The band gap is indirect, from the zone-boundary point k = (0, 0.5, 1) to Γ. The least direct gap lies at Γ. Here k is in the reciprocal axes of the conventional cell."]}, "run_times": {"relaxation_and_ground_state": ["r²SCAN+rVV10 single point, 3 runs (15 atoms): from 6 s (50 k-points) to 17 s (4×4×4 k-mesh, spin-polarised) on 4 vCPUs (AMD EPYC), summing to 32 s.", "r²SCAN+rVV10 relaxation, 2 runs (15 atoms): 7 s (7×7×7 k-mesh, 2 steps) and 9 s (4×4×4 k-mesh, 9 steps) on 16 vCPUs (AMD EPYC).", "r²SCAN+rVV10 relaxation, 2 runs (15 atoms, 50 k-points): 9 s (3 steps) and 17 s (10 steps) on 4 vCPUs (AMD EPYC).", "r²SCAN+rVV10 single point with band energies (15 atoms, 4×4×4 k-mesh, bands at 81 k-points): 6 s on 16 vCPUs (AMD EPYC).", "r²SCAN+rVV10 single point with band energies (15 atoms, 4×4×4 k-mesh, bands at 25 k-points): 10 s on 4 vCPUs (AMD EPYC).", "r²SCAN+rVV10+SOC single point with band energies (15 atoms, 50 k-points, bands at 10 k-points): 5 s on 16 vCPUs (AMD EPYC).", "Together these used 12 vCPU-minutes."]}}